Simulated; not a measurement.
{"material": "Cr(110) on Ta-ended Ta₂B(001) (CuAl₂ structure)", "family": "metal films on ceramics with which they would react", "design": {"metal": "Cr(110)", "substrate": "Ta2B(001):Ta"}, "interface": "Cr(110) on Ta-ended Ta₂B(001) (CuAl₂ structure)", "metal_structure": "bcc", "model": "A clean film on a clean face, at 0 K. It is strained to a common cell with at least six of its atoms to a layer, and never to a smaller one or a multiple of that, even where the two lattices match, so it usually meets the face at many different sites. The work of adhesion is the work to part them, or twice the metal's surface energy if that is less. The contact angle follows from it by the Young–Dupré equation.", "method": "r²SCAN+rVV10 with PAW at 450 eV, in our DFT code. The learned potential PET-MAD searched for the face's reconstruction and the film's placing, and DFT relaxed the lowest that it found, with the ceramic's lower half held and the film's outer layers rigid. There is no dipole correction. Each material's crystal and surface energy, and an insulator's band edges, were calculated once beforehand, and aren't among this design's timed runs.", "check_against_measurements": {"summary": "This method failed its check. On 45 pairs that would react, changes in the work of adhesion were 1.3 J/m² from those of liquid drops, mostly read at second hand, where 0.45 was allowed and predicting none gives 0.94. Under half of the large changes had the right sign. The drops' works were divided by 0.78, for temperature. A real drop lies on the products of its reaction, while this film lies on the unreacted crystal. The angle was not scored, and the height and any barrier are unchecked.", "properties": {}}, "warnings": ["This face's ending names its highest atoms, or an ionic crystal's highest cation, which needn't make up its whole outer plane.", "This method makes chromium far too magnetic, with 2.4 to 2.8 μB inside test films and a lattice constant of 2.945 Å in our DFT code, and 2.7 μB and 2.950 Å for the crystal in VASP, against a measured 0.62 μB and 2.884 Å (as quoted by Harris-Lee et al. 2021, arXiv:2103.02532). Held nonmagnetic, in cells of other strains, its surface energy was a quarter higher, and its work to part about 0.1 J/m² higher on three oxides and 1.0 higher on one nitride. So its values needn't be real chromium's.", "The pair was screened for reactions by a potential with no spin, which can miss this metal's."], "work_of_adhesion_J_per_m2": 4.49, "work_to_part_J_per_m2": 4.49, "work_to_part_before_sides_relax_J_per_m2": 4.67, "work_to_part_by_PET_MAD_J_per_m2": 5.11, "given_back_as_sides_relax_J_per_m2": {"film": 0.1, "ceramic": 0.08}, "contact_angle_degrees": 64, "metal_surface_energy_J_per_m2": 3.13, "ceramic_surface_energy_mean_of_both_faces_J_per_m2": 3.34, "first_layer_above_highest_ceramic_atom_angstrom": 2.4, "first_layer_to_nearest_ceramic_atom": {"Cr–Ta": {"least_angstrom": 2.61, "mean_angstrom": 2.77, "film_atoms": 16, "film_atoms_near_the_least": 14, "near_means_within_angstrom": 0.35}, "Cr–B": {"least_angstrom": 3.35, "mean_angstrom": 3.99, "film_atoms": 16, "film_atoms_near_the_least": 2, "near_means_within_angstrom": 0.35}}, "in_the_top_angstrom_of_a_cell_of_the_bare_face": "4 Ta", "area_angstrom2": 100.1, "film_principal_strains": [0.04, -0.0195], "angle_as_laid_between_film_shortest_in_plane_bond_and_face_shortest_repeat_degrees": 33.7, "k_mesh": [5, 2, 1], "crystals": ["Ta₂B is indexed in I4/mcm, with a = 5.775 Å, c = 4.853 Å, as DFT relaxed it. It started from the Crystallography Open Database's entry 1511330, which PET-MAD relaxed first."], "structure_relaxed_by_PET_MAD": {"cell_angstrom": [[5.775, 0.0, 0.0], [0.0, 17.326, 0.0], [0.0, 0.0, 27.094]], "elements": ["Ta", "Ta", "Ta", "Ta", "Ta", "Ta", "Ta", "Ta", "Ta", "Ta", "Ta", "Ta", "B", "B", "B", "B", "B", "B", "Ta", "Ta", "Ta", "Ta", "Ta", "Ta", "Ta", "Ta", "Ta", "Ta", "Ta", "Ta", "B", "B", "B", "B", "B", "B", "Ta", "Ta", "Ta", "Ta", "Ta", "Ta", "Ta", "Ta", "Ta", "Ta", "Ta", "Ta", "B", "B", "B", "B", "B", "B", "Ta", "Ta", "Ta", "Ta", "Ta", "Ta", "Ta", "Ta", "Ta", "Ta", "Ta", "Ta", "B", "B", "B", "B", "B", "B", "Cr", "Cr", "Cr", "Cr", "Cr", "Cr", "Cr", "Cr", "Cr", "Cr", "Cr", "Cr", "Cr", "Cr", "Cr", "Cr", "Cr", "Cr", "Cr", "Cr", "Cr", "Cr", "Cr", "Cr", "Cr", "Cr", "Cr", "Cr", "Cr", "Cr", "Cr", "Cr", "Cr", "Cr", "Cr", "Cr", "Cr", "Cr", "Cr", "Cr", "Cr", "Cr", "Cr", "Cr", "Cr", "Cr", "Cr", "Cr", "Cr", "Cr", "Cr", "Cr", "Cr", "Cr", "Cr", "Cr", "Cr", "Cr", "Cr", "Cr", "Cr", "Cr", "Cr", "Cr"], "positions_angstrom": [[4.878, 15.41, 13.478], [4.707, 3.993, 13.44], [4.848, 9.732, 13.451], [1.069, 13.333, 13.441], [0.896, 1.914, 13.479], [0.924, 7.589, 13.448], [1.961, 16.257, 13.449], [1.822, 4.669, 13.438], [1.988, 10.574, 13.48], [3.957, 12.652, 13.441], [3.814, 1.072, 13.451], [3.778, 6.746, 13.473], [2.92, 14.442, 12.082], [2.856, 2.881, 12.088], [2.888, 8.662, 12.384], [-0.001, 17.325, 12.389], [-0.033, 5.779, 12.078], [0.03, 11.544, 12.089], [1.976, 12.492, 10.991], [1.886, 0.918, 11.032], [1.935, 6.76, 11.024], [4.866, 13.495, 10.989], [4.822, 1.903, 11.024], [4.775, 7.746, 11.031], [3.889, 16.408, 11.032], [3.795, 4.829, 10.988], [3.84, 10.567, 11.023], [0.951, 15.422, 11.024], [0.91, 3.829, 10.989], [1.0, 9.581, 11.031], [0.001, -0.001, 9.766], [-0.016, 5.795, 9.968], [0.016, 11.528, 9.956], [2.904, 14.458, 9.963], [2.872, 2.865, 9.956], [2.887, 8.662, 9.77], [4.812, 15.401, 8.572], [4.812, 3.85, 8.572], [4.812, 9.626, 8.572], [0.963, 13.475, 8.572], [0.963, 1.925, 8.572], [0.963, 7.7, 8.572], [1.925, 16.363, 8.572], [1.925, 4.812, 8.572], [1.925, 10.588, 8.572], [3.85, 12.513, 8.572], [3.85, 0.963, 8.572], [3.85, 6.738, 8.572], [2.888, 14.438, 7.351], [2.888, 2.888, 7.351], [2.888, 8.663, 7.351], [5.775, 17.325, 7.35], [5.775, 5.775, 7.35], [5.775, 11.55, 7.35], [1.92, 12.518, 6.147], [1.92, 0.968, 6.147], [1.92, 6.743, 6.147], [4.807, 13.47, 6.148], [4.807, 1.92, 6.148], [4.807, 7.695, 6.148], [3.855, 16.358, 6.148], [3.855, 4.808, 6.148], [3.855, 10.583, 6.148], [0.967, 15.405, 6.148], [0.967, 3.854, 6.148], [0.967, 9.63, 6.148], [5.775, 17.325, 5.5], [5.775, 5.774, 5.5], [5.775, 11.55, 5.5], [2.887, 14.438, 5.5], [2.887, 2.888, 5.5], [2.887, 8.663, 5.5], [1.128, 10.909, 15.76], [1.734, 6.5, 15.674], [1.764, 2.245, 15.758], [1.154, 15.16, 15.673], [4.047, 10.842, 15.674], [4.653, 6.443, 15.755], [4.62, 2.18, 15.674], [4.011, 15.104, 15.76], [2.599, 12.942, 15.674], [2.893, 8.666, 15.524], [3.18, 4.402, 15.672], [2.883, 0.01, 15.643], [-0.289, 13.067, 15.674], [0.012, 8.68, 15.643], [0.293, 4.281, 15.671], [-0.002, 0.007, 15.523], [1.32, 13.021, 17.608], [1.461, 8.664, 17.565], [1.571, 4.358, 17.606], [1.431, 0.002, 17.564], [4.206, 12.984, 17.607], [4.322, 8.677, 17.566], [4.46, 4.321, 17.605], [4.346, 0.015, 17.566], [2.79, 10.82, 17.588], [2.991, 6.52, 17.588], [2.992, 2.175, 17.595], [2.787, 15.167, 17.597], [-0.1, 10.838, 17.597], [0.105, 6.505, 17.595], [0.102, 2.158, 17.587], [-0.098, 15.184, 17.59], [1.445, 10.836, 19.511], [1.445, 6.505, 19.511], [1.445, 2.173, 19.511], [1.445, 15.167, 19.511], [4.333, 10.836, 19.511], [4.333, 6.505, 19.511], [4.333, 2.173, 19.511], [4.333, 15.167, 19.511], [2.889, 13.002, 19.512], [2.889, 8.67, 19.512], [2.889, 4.339, 19.512], [2.889, 0.008, 19.512], [0.002, 13.002, 19.512], [0.002, 8.67, 19.512], [0.002, 4.339, 19.512], [0.002, 0.008, 19.512], [1.445, 13.002, 21.594], [1.445, 8.67, 21.594], [1.445, 4.339, 21.594], [1.445, 0.008, 21.594], [4.333, 13.002, 21.594], [4.333, 8.67, 21.594], [4.333, 4.339, 21.594], [4.333, 0.008, 21.594], [2.889, 10.836, 21.594], [2.889, 6.505, 21.594], [2.889, 2.173, 21.594], [2.889, 15.167, 21.594], [0.002, 10.836, 21.594], [0.002, 6.505, 21.594], [0.002, 2.173, 21.594], [0.002, 15.167, 21.594]]}, "structure_relaxed_by_DFT": {"cell_angstrom": [[5.775, 0.0, 0.0], [0.0, 17.326, 0.0], [0.0, 0.0, 27.094]], "elements": ["Ta", "Ta", "Ta", "Ta", "Ta", "Ta", "Ta", "Ta", "Ta", "Ta", "Ta", "Ta", "B", "B", "B", "B", "B", "B", "Ta", "Ta", "Ta", "Ta", "Ta", "Ta", "Ta", "Ta", "Ta", "Ta", "Ta", "Ta", "B", "B", "B", "B", "B", "B", "Ta", "Ta", "Ta", "Ta", "Ta", "Ta", "Ta", "Ta", "Ta", "Ta", "Ta", "Ta", "B", "B", "B", "B", "B", "B", "Ta", "Ta", "Ta", "Ta", "Ta", "Ta", "Ta", "Ta", "Ta", "Ta", "Ta", "Ta", "B", "B", "B", "B", "B", "B", "Cr", "Cr", "Cr", "Cr", "Cr", "Cr", "Cr", "Cr", "Cr", "Cr", "Cr", "Cr", "Cr", "Cr", "Cr", "Cr", "Cr", "Cr", "Cr", "Cr", "Cr", "Cr", "Cr", "Cr", "Cr", "Cr", "Cr", "Cr", "Cr", "Cr", "Cr", "Cr", "Cr", "Cr", "Cr", "Cr", "Cr", "Cr", "Cr", "Cr", "Cr", "Cr", "Cr", "Cr", "Cr", "Cr", "Cr", "Cr", "Cr", "Cr", "Cr", "Cr", "Cr", "Cr", "Cr", "Cr", "Cr", "Cr", "Cr", "Cr", "Cr", "Cr", "Cr", "Cr"], "positions_angstrom": [[4.879, 15.38, 13.401], [4.681, 3.925, 13.397], [4.848, 9.665, 13.401], [1.092, 13.4, 13.396], [0.898, 1.942, 13.4], [0.926, 7.659, 13.401], [1.961, 16.322, 13.401], [1.796, 4.737, 13.396], [1.989, 10.605, 13.4], [3.982, 12.587, 13.398], [3.815, 1.002, 13.401], [3.784, 6.718, 13.4], [2.93, 14.45, 12.137], [2.845, 2.874, 12.141], [2.886, 8.662, 12.329], [0.001, 17.325, 12.329], [-0.042, 5.787, 12.136], [0.042, 11.537, 12.141], [1.967, 12.498, 10.967], [1.9, 0.931, 10.992], [1.93, 6.754, 10.992], [4.855, 13.488, 10.968], [4.817, 1.908, 10.993], [4.786, 7.731, 10.992], [3.876, 16.394, 10.992], [3.807, 4.825, 10.968], [3.846, 10.57, 10.993], [0.958, 15.417, 10.992], [0.921, 3.835, 10.967], [0.987, 9.594, 10.992], [0.0, -0.0, 9.735], [-0.016, 5.788, 9.891], [0.016, 11.537, 9.884], [2.904, 14.451, 9.889], [2.872, 2.874, 9.884], [2.887, 8.663, 9.734], [4.812, 15.401, 8.572], [4.812, 3.85, 8.572], [4.812, 9.626, 8.572], [0.963, 13.475, 8.572], [0.963, 1.925, 8.572], [0.963, 7.7, 8.572], [1.925, 16.363, 8.572], [1.925, 4.812, 8.572], [1.925, 10.588, 8.572], [3.85, 12.513, 8.572], [3.85, 0.963, 8.572], [3.85, 6.738, 8.572], [2.888, 14.438, 7.351], [2.888, 2.888, 7.351], [2.888, 8.663, 7.351], [5.775, 17.325, 7.35], [5.775, 5.775, 7.35], [5.775, 11.55, 7.35], [1.92, 12.518, 6.147], [1.92, 0.968, 6.147], [1.92, 6.743, 6.147], [4.807, 13.47, 6.148], [4.807, 1.92, 6.148], [4.807, 7.695, 6.148], [3.855, 16.358, 6.148], [3.855, 4.808, 6.148], [3.855, 10.583, 6.148], [0.967, 15.405, 6.148], [0.967, 3.854, 6.148], [0.967, 9.63, 6.148], [5.775, 17.325, 5.5], [5.775, 5.774, 5.5], [5.775, 11.55, 5.5], [2.887, 14.438, 5.5], [2.887, 2.888, 5.5], [2.887, 8.663, 5.5], [1.246, 10.882, 15.885], [1.636, 6.488, 15.796], [1.643, 2.219, 15.885], [1.253, 15.151, 15.796], [4.144, 10.868, 15.794], [4.533, 6.483, 15.886], [4.52, 2.206, 15.793], [4.131, 15.145, 15.887], [2.657, 12.99, 15.783], [2.891, 8.676, 15.682], [3.121, 4.375, 15.784], [2.883, 0.017, 15.797], [-0.232, 13.038, 15.784], [0.006, 8.68, 15.797], [0.232, 4.327, 15.783], [-0.002, 0.013, 15.682], [1.354, 13.015, 17.894], [1.451, 8.678, 17.867], [1.535, 4.352, 17.894], [1.438, 0.016, 17.867], [4.242, 13.007, 17.894], [4.328, 8.681, 17.867], [4.422, 4.345, 17.894], [4.336, 0.018, 17.867], [2.825, 10.844, 17.883], [2.953, 6.516, 17.884], [2.963, 2.187, 17.893], [2.813, 15.173, 17.894], [-0.074, 10.85, 17.893], [0.077, 6.51, 17.894], [0.064, 2.181, 17.883], [-0.064, 15.179, 17.884], [1.445, 10.845, 19.958], [1.445, 6.514, 19.958], [1.445, 2.182, 19.958], [1.445, 15.177, 19.958], [4.332, 10.845, 19.958], [4.332, 6.514, 19.958], [4.332, 2.182, 19.958], [4.332, 15.177, 19.958], [2.888, 13.011, 19.958], [2.888, 8.68, 19.958], [2.888, 4.348, 19.958], [2.888, 0.017, 19.958], [0.001, 13.011, 19.958], [0.001, 8.68, 19.958], [0.001, 4.348, 19.958], [0.001, 0.017, 19.958], [1.445, 13.011, 22.041], [1.445, 8.68, 22.041], [1.445, 4.348, 22.041], [1.445, 0.017, 22.041], [4.332, 13.011, 22.041], [4.332, 8.68, 22.041], [4.332, 4.348, 22.041], [4.332, 0.017, 22.041], [2.888, 10.845, 22.041], [2.888, 6.514, 22.041], [2.888, 2.182, 22.041], [2.888, 15.177, 22.041], [0.001, 10.845, 22.041], [0.001, 6.514, 22.041], [0.001, 2.182, 22.041], [0.001, 15.177, 22.041]]}, "notes_on_the_results": {"warnings": ["By PET-MAD's energies of known phases, these two would react, by 0.07 eV an atom. This is their contact before any new phase has grown."]}, "run_times": ["search of a film's placings with PET-MAD (136 atoms): 84 s on 16 vCPUs (AMD EPYC).", "r²SCAN+rVV10 relaxation of a slab in our DFT code (136 atoms): 1,365 s on 60 vCPUs (Intel Xeon).", "r²SCAN+rVV10 relaxation of a slab in our DFT code, 5 runs (64 to 72 atoms): 67 to 607 s each on 16 vCPUs (Intel Xeon)."]}